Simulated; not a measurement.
{"formula": "Fe9O10", "space_group": "P-1", "property": "refractive index and optical absorption", "method": {"name": "r²SCAN+U by independent particles, moved to HSE06's gap, without excitons, local fields, phonons or spin–orbit coupling", "program": "dft", "known_error": "We have no test on magnets, and in our tests on 54 other crystals with direct gaps over 1.2 eV, it missed the refractive index measured below the gap by 3% on average."}, "notes": ["In a magnet one shift for all transitions is crude, and those within an ion's own shell, which colour many such crystals, are missing.", "The onsets share the error of HSE06's gap. In our tests on 44 magnetic insulators of 3d metals, HSE06 missed the measured gap, mostly an edge of absorption, by 0.7 eV on average, and was usually too wide.", "Coordinates of k are in the reciprocal axes of the conventional cell.", "The remaining notes are on the crystal's structure and ground state.", "In our tests on oxides, the gap in r²SCAN with a U missed measured ones by 0.5 eV on average, and was about as often too wide as too narrow.", "r²SCAN+U can choose the wrong magnetic order, or give one to a crystal that really has none."], "caution": "The crystal's structure or ground state is in some doubt; see the notes after the results.", "structure": {"cell": {"a": 5.263, "b": 6.1, "c": 6.821, "alpha": 103.54, "beta": 97.33, "gamma": 107.56}, "sites": [["Fe", "1a", 0, 0, 0], ["Fe", "2i", 0.1929, 0.891, 0.387], ["Fe", "2i", 0.2004, 0.4023, 0.3844], ["Fe", "2i", 0.3704, 0.7906, 0.8011], ["Fe", "2i", 0.4132, 0.3057, 0.8039], ["O", "2i", 0.11, 0.948, 0.7035], ["O", "2i", 0.1197, 0.4406, 0.6797], ["O", "2i", 0.3196, 0.3289, 0.1121], ["O", "2i", 0.3305, 0.8656, 0.0975], ["O", "2i", 0.4992, 0.2341, 0.4827]], "relaxed_in": "r²SCAN+U (U = 2.5 eV on Fe)", "starting_structure": "a calculated one from the Materials Project"}, "values": {"refractive_index_at_long_wavelengths": 2.31, "electronic_permittivity": 5.32, "refractive_index_at_589_nm": 2.26, "refractive_index_at_589_nm_by_polarisation": {"at 29° from a": 1.96, "at 34° from b": 2.31, "at 48° from c": 2.59}, "birefringence_at_long_wavelengths": 0.187, "birefringence_at_589_nm": 0.629, "abbe_number": null, "onset_of_direct_absorption_at_1_per_μm_eV": 1.8, "onset_above_band_gap_eV": 0.1, "onset_of_direct_absorption_at_10_per_μm_eV": 1.87, "direct_absorption_at_589_nm_per_μm": 13, "efficiency_of_an_ideal_solar_cell_0.5_μm_thick_by_direct_absorption_percent": 24.2}, "ground_state": {"method": "r²SCAN+U", "program": "dft", "energy_above_hull_meV_per_atom": 41, "magnetic_order": "ferrimagnetic"}, "notes_on_the_results": {"notes": ["Every transition is moved up by 0.50 eV, which makes the least direct gap 1.80 eV, as in HSE06. The band gap in HSE06 is 1.70 eV, and without a phonon or the flip of a spin nothing is absorbed between the two.", "The transition across r²SCAN+U's least direct gap, at a point near k = (−0.43, 0.27, 0.15), is weak: its Kane energy 2|p|²/m is 0.04 eV, as a mean over polarisations. No transition at that point up to 3.0 eV higher has a mean Kane energy of 1 eV. But absorption is strong just above that gap, so the transition across the least direct gap doesn't describe the edge.", "Some polarisation reaches 1 per μm at 1.80 eV, and each has done so by 2.76 eV. But they don't all reach it at once until 2.94 eV.", "Up to 9 eV, the mean ε₂, smoothed, has peaks of 2.3 at 2.0 eV, 3.9 at 4.5 eV, 5.3 at 5.8 eV and 4.5 at 7.1 eV.", "Light of 589 nm lies above the direct gap, so the index there is the real part of a complex one, which we haven't tested and which can change fast with the wavelength. The mean index doesn't rise from 656 nm to 486, where it is 2.73 and 2.18, so it has no Abbe number.", "Sunlight (AM1.5G) offers 22.4 mA/cm² above the band gap of 1.70 eV, of which a film 500 nm thick on a mirror, with no reflection at its front, absorbs 18.8 by direct transitions. With only the radiative loss of a perfect absorber with that gap, a film's efficiency would be 24.2%.", "The remaining notes are on the crystal's structure and ground state.", "The lowest calculated mixture of competing phases rests on the fitted energy of Fe, with which that metal's compounds are usually off by 0.1 eV for each of its atoms, and seldom by over 0.3. Alloys and other metal-rich compounds of Fe are left out in r²SCAN+U, and one of them might lower the mixture."]}, "run_times": {"this_property": ["HSE06 single point with band energies (19 atoms, 36 k-points, bands at 5 k-points, spin-polarised): 11 min on 16 vCPUs (AMD EPYC).", "r²SCAN+U single point with independent-particle optics, 2 runs (19 atoms, 210 k-points, spin-polarised): 3.5 min (1 k-point for the optics, 69 empty bands) and 18 min (93 empty bands) on 16 vCPUs (AMD EPYC).", "Together these used 8.8 vCPU-hours."]}}